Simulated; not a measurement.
{"formula": "Fe2O3", "space_group": "R-3c", "property": "barrier to an atom's migration", "of": {"atom": "O", "mechanism": "interstitial", "path": "the easiest"}, "method": {"name": "HSE06 in a supercell, on paths from nudged elastic bands in the learned potential PET-OMat", "program": "The DFT code, with UPET 0.3.1 and ASE 3.30 for the paths", "known_error": "In our tests on 21 barriers of charged defects in insulators, nearly all of them vacancies, HSE06 missed the measured one by 0.16 eV on average and was too low in 17, where r²SCAN missed by 0.13 eV; none of those defects was neutral; none of those tests was on a magnet."}, "notes": ["The barrier is the least energy, above the lowest form of one isolated interstitial, at which the hops that were found join into an endless path. The energy to make the interstitial, its binding to other defects, and zero-point motion are left out.", "The potential's own figures and the hops' lengths come from structures that the learned potential PET-OMat relaxed and DFT didn't. The potential was trained on PBE.", "HSE06 samples the supercell's whole zone with one special k-point.", "The search follows a limited number of forms and hops, and can miss a lower path.", "Fixed settings of the search for hops, unless a run says otherwise: BFGS relaxes the defect's forms to 0.015 eV/Å or for 150 steps, whichever comes first. Each hop is first relaxed halfway along, in up to 5 of the roomiest ways past the atoms in between. Only hops that may bear on a barrier, and a few more, get a band, by one of those ways. Another way gets one only if its middle lies below that band's top, so a lower way can be missed. A band starts with 5 to 9 images between its ends, and has springs of 1 eV/Å² and the improved tangent. FIRE moves it to 0.3 eV/Å or for 25 steps, and then, with its top image climbing and looser limits for the others, to 0.04 eV/Å or for 80 steps. A band that passes a resting place is split there. A top image that hasn't settled is then moved on its own, by BFGS. A hop is given up if its ends relax to other places, if over 0.12 eV/Å is left on its top image, or if an atom jumps over 2.2 Å between images. In a larger cell BFGS relaxes each form and saddle to 0.01 eV/Å or for 110 steps, with a saddle kept from moving along its band. Any band still running 120 minutes into the search is stopped, and so is any relaxation at 180 minutes.", "Fixed settings of DFT's correction of a hop: it takes up to 10 quasi-Newton steps, which start from the potential's force constants and move no atom over 0.2 Å. They end once the next is predicted to change the energy by under 0.02 eV, or 0.06 after the last that is allowed, and that change is added. A saddle whose first forces reach 0.15 eV/Å (rms) is also tested by a step off it, if any step is left. HSE06 takes its own such steps after the semilocal functional's, from that one's geometry and force constants wherever it has settled the cell.", "The remaining notes are on the crystal's structure and ground state.", "In our tests on oxides, the gap in r²SCAN with a U missed measured ones by 0.5 eV on average, and was about as often too wide as too narrow.", "r²SCAN+U can choose the wrong magnetic order, or give one to a crystal that really has none."], "caution": "Some of these results are doubtful; see the notes after them.", "structure": {"cell": {"a": 5.048, "c": 13.785}, "sites": [["Fe", "12c", 0, 0, 0.145], ["O", "18e", 0.3055, 0, 0.25]], "relaxed_in": "r²SCAN+U (U = 2.5 eV on Fe)", "starting_structure": "a measured one from the Crystallography Open Database"}, "values": {"barrier_eV": 1.25, "path_crosses_the_crystal": "in all three directions", "hops_calculated_in_DFT": [{"between": "form A and form A", "atoms_move_by_Å": [1.69, 0.76, 0.76], "saddle_above_the_lowest_form_eV": 1.25}, {"between": "form B and form B", "atoms_move_by_Å": [2.73, 0.95], "saddle_above_the_lowest_form_eV": 1.47}, {"between": "form B and form B", "atoms_move_in_step": false, "atoms_move_by_Å": [2.23, 0.95], "saddle_above_the_lowest_form_eV": 1.47}], "neighbours_of_the_atom_that_moves_farthest": {"at_the_limiting_saddle": "1 Fe at 1.91 Å and 2 O at 1.70 to 1.85 Å", "nearest_other_atom_there": "Fe at 2.31 Å", "nearest_Fe_there_had_they_not_moved": "1.75 Å"}, "by_the_learned_potential_alone": {"barrier_without_size_correction_eV": 0.87, "energies_along_the_limiting_hop_without_size_correction_eV": [0.0, 0.12, 0.45, 0.87, 0.0, 0.04, 0.38, 0.4, 0.0], "limiting_hop_bows_by_Å": 0.4}}, "ground_state": {"method": "r²SCAN+U", "program": "dft", "energy_above_hull_meV_per_atom": 0, "magnetic_order": "antiferromagnetic"}, "notes_on_the_results": {"notes": ["The supercell has 80 atoms and repeats every 10.1 Å, with the crystal's lattice held. The supercell is neutral, but its interstitial may pass charge to the crystal's bands, and a real one may be charged. The lattice is r²SCAN+U's, and HSE06's own could give another barrier.", "As the potential relaxes it in this supercell, without DFT, the interstitial can rest in several forms. Form A is a pair of O atoms 1.48 Å apart, in place of one on a site of O. Form B, which is 0.38 eV higher, is at (0.23, 0.17, 0.45), with 2 Fe at 1.89 to 2.08 Å and 1 O at 1.44 Å.", "The barrier isn't corrected for the strain between the defect and its periodic copies, which is often worth 0.1 eV. The potential's correction, from a cell of 320 atoms (14.8 Å), wasn't applied, since the potential misses HSE06's energy for a form or saddle here by over 0.2 eV.", "In the potential, and before any correction for the cell's size, the limiting hop has a resting place on the way, 0.87 eV below the saddle.", "For comparison, r²SCAN+U by the DFT code puts the limiting saddle 1.00 eV above the same form of the interstitial, in the same supercell, where HSE06 has 1.25.", "The supercell's net moment is 0.0 μB with the interstitial at rest, and 0.0 at the saddle. Each was started from one pattern of spins, and other states of the spins or orbitals, which weren't searched, could shift the barrier.", "On the interstitial as r²SCAN+U had relaxed it, HSE06 found forces of 0.12 eV/Å (rms), and took 1 step, which moved atoms by up to 0.02 Å. On the saddle as r²SCAN+U had relaxed it, HSE06 found forces of 0.14 eV/Å (rms), and took 2 steps, which moved atoms by up to 0.08 Å.", "Of 6 candidate hops, the potential has a finished band for 5. With no correction for the cell's size, it has the limiting hop's top at 0.87 eV. The lowest hops that this calculation left to the potential are one from form A to form B, of 0.76 Å, with its top at 0.40 eV; one from form B to form B, in which 2 atoms move together, by 0.95 and 0.95 Å, at 0.41 eV.", "For such a defect a potential can be much farther from DFT than for a simple ion in a salt. To the potential this lattice is squeezed, with a mean pressure of 9.6 GPa, which can shift its own values. PET-OMat learned the oxides and fluorides of Fe with a Hubbard U. PET-OMat takes no spins as input, and learned mostly from parallel ones.", "In the supercell the potential has 0.87 eV for the saddle that limits its own easiest path, and on the same structures, with no atom moved, a second potential, MACE-MPA-0, has 0.66 eV."]}, "run_times": {"this_property": ["PBEsol+U single point (10 atoms, 3×3×3 k-mesh, spin-polarised): 3 s on 4 vCPUs (AMD EPYC 9R45).", "HSE06 single point, 11 runs (spin-polarised): from 40 s (10 atoms, 4×4×4 k-mesh) to 17 min (81 atoms, 1 k-point) on 16 vCPUs (AMD EPYC), summing to 1.8 h.", "r²SCAN+U single point, 9 runs (spin-polarised): from 6 s (10 atoms, 4×4×4 k-mesh) to 56 s (81 atoms, 1 k-point) on 4 vCPUs (AMD EPYC), summing to 6.4 min.", "The learned potential PET-OMat, relaxations and nudged elastic bands for an interstitial's hops, then single points of the smaller cell in MACE-MPA-0 (81 atoms, at least 5 paths, minima and saddles relaxed again with 321 atoms): 17 min on 16 vCPUs (AMD EPYC).", "The learned potential PET-OMat, finite-difference Hessian to precondition DFT's steps, 4 runs (81 atoms): 52 to 63 s each on 4 vCPUs (AMD EPYC), summing to 3.9 min.", "Together these used 34 vCPU-hours."]}}